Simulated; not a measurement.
{"formula": "MoCrNiRu", "space_group": "Pmmm", "property": "orbital make-up of the electronic states", "method": {"name": "r²SCAN, with Löwdin's projections of the states", "program": "our DFT code", "known_error": "In our tests on 61 crystals, our DFT code and VASP agreed within 0.05 eV on a centre and 1 point on a share nine times in ten, but another choice of orbitals often changes a share by 10 to 60% of itself, and typically moves a centre by 0.1 eV, or by 0.3 for an early metal's d and 0.7 for a metal's p."}, "notes": ["Our DFT code projects the states on free atoms' orbitals, made orthogonal by Löwdin's method, and our own script averages over energy, so counts and shares are approximate.", "A shell's centre is the mean energy of the middle 80% of its filled states, over all its element's atoms, and its marks are the means around their 10% and 90% points. Its count includes its share of the bonds, so a formally empty shell has one too.", "Energies are from the Fermi level, and states are counted down to −12 eV, or −17 for Mo 4d and Cr 3d. A shell may have gaps between its marks, so its centre is a mean and needn't be a level. Weight in a distant band can pull a mark far out, and the centre too.", "Densities of states are of both spins, and are converged to about 5%, except beside narrow peaks and in dips. Those at the Fermi level are averaged over about 0.1 eV, so beside a steep edge they take in its tail.", "The rest of the states lies in shells that aren't named, such as most elements' outer s, or in no orbital, as between the atoms. Most metals' empty p shells aren't projected on, so their neighbours' counts and shares take in part of that weight.", "The remaining notes are on the crystal's structure and ground state.", "r²SCAN puts the magnetic metals Cr, Fe and Co too low in energy beside many of their compounds, so one that has been made can seem unstable, most of all where that element is among its competing phases.", "r²SCAN can give a metal moments that are too large, or that the real one lacks, and can choose the wrong order."], "structure": {"cell": {"a": 3.784, "b": 3.668, "c": 3.723}, "sites": [["Mo", "1a", 0, 0, 0], ["Cr", "1f", 0.5, 0.5, 0], ["Ni", "1d", 0.5, 0, 0.5], ["Ru", "1g", 0, 0.5, 0.5]], "relaxed_in": "r²SCAN", "starting_structure": "a calculated one from the Alexandria database"}, "values": {"filled_shells": {"Mo 4d": {"electrons_per_atom": 5.2, "centre_eV": -3.08, "lower_mark_eV": -5.2, "upper_mark_eV": -0.8}, "Cr 3d": {"electrons_per_atom": 5.0, "centre_eV": -2.16, "lower_mark_eV": -4.5, "upper_mark_eV": -0.5}, "Ni 3d": {"electrons_per_atom": 8.7, "centre_eV": -2.26, "lower_mark_eV": -4.1, "upper_mark_eV": -1.0}, "Ru 4d": {"electrons_per_atom": 7.3, "centre_eV": -3.08, "lower_mark_eV": -5.1, "upper_mark_eV": -0.8}}, "states_at_the_fermi_level_per_eV_per_atom": 0.61, "mean_states_per_eV_per_atom_in_ranges_from_the_fermi_level": {"−1.5 to 0 eV": 1.19, "−0.3 to 0 eV": 0.69, "0 to 0.3 eV": 0.55, "0 to 1.5 eV": 0.97}, "shares_at_the_fermi_level_percent": {"Cr 3d": 31, "Ru 4d": 22, "Mo 4d": 20, "Ni 3d": 17, "the rest": 10}, "states_at_the_fermi_level_per_eV_per_atom_of_its_element": {"Mo 4d": 0.49, "Cr 3d": 0.75, "Ni 3d": 0.4, "Ru 4d": 0.53}}, "ground_state": {"method": "r²SCAN", "program": "our DFT code", "energy_above_hull_meV_per_atom": 109, "magnetic_order": "antiferromagnetic"}, "notes_on_the_results": {"notes": ["Within 1.5 eV of the Fermi level the density of states, per eV and atom and averaged over about 0.1 eV, is highest (1.76) at −1.30 eV. Within 1.5 eV of the Fermi level it is lowest (0.54) at +0.20 eV."]}, "run_times": {"this_property": ["Our DFT code, r²SCAN single point with density of states (8 atoms, 9×9×9 k-mesh, 17×17×17 k-mesh for the density of states, spin-polarised): 39 s on 16 vCPUs (AMD EPYC)."]}}